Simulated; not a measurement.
{"formula": "Cu2CdI4", "space_group": "P-42m", "property": "electric field gradients and quadrupole couplings", "method": {"name": "r²SCAN+rVV10", "program": "dft", "known_error": "In our tests on 74 crystals, 83 quadrupole couplings of various elements lay typically 10% from the measured ones, and within 25% four times in five, though small ones can be far off."}, "notes": ["The gradients are for atoms at rest. Vzz is the tensor's principal value of largest size. A coupling is the size of eQVzz/h, for the isotope's tabulated quadrupole moment Q (Stone, IAEA, INDC(NDS)-0833, 2021).", "Spin–orbit coupling is left out, which can move the gradients at and beside I. In our tests it moved some heavy elements' by next to nothing, and Bi's in Bi₂Se₃ by over half.", "The remaining notes are on the crystal's structure and ground state.", "r²SCAN binds monovalent Cu in halides too weakly against divalent Cu and the metal, by 0.3 to 0.5 eV for each Cu atom in our tests against measurement. So it makes the real CuCl, CuBr and CuI unstable, and halides with less Cu too stable.", "r²SCAN+rVV10 puts Cu's and Ag's filled d levels too high, so such a compound's gap is typically 1 to 2 eV too narrow, and can close.", "With spin–orbit coupling a gap in r²SCAN+rVV10 is usually too narrow, so it needn't be nearer the real one than the gap without."], "structure": {"cell": {"a": 6.065, "c": 6.145}, "sites": [["Cu", "2e", 0.5, 0, 0], ["Cd", "1b", 0.5, 0.5, 0.5], ["I", "4n", 0.2325, 0.2325, 0.24]], "relaxed_in": "r²SCAN+rVV10", "starting_structure": "a calculated one from the Open Quantum Materials Database"}, "values": {"sites": {"Cu": {"Vzz_1e21_V_per_m2": -0.45, "asymmetry": 0.36, "Vzz_axis": "at right angles to c", "isotope": "63Cu", "quadrupole_coupling_size_MHz": 2.4, "highest_NQR_line_MHz": 1.23}, "Cd": {"Vzz_1e21_V_per_m2": -0.47, "asymmetry": 0.0}, "I": {"Vzz_1e21_V_per_m2": -26.6, "asymmetry": 0.56, "isotope": "127I", "quadrupole_coupling_size_MHz": 442, "highest_NQR_line_MHz": 126}}}, "ground_state": {"method": "r²SCAN+rVV10", "program": "dft", "energy_above_hull_meV_per_atom": 32, "magnetic_order": "none"}, "notes_on_the_results": {"notes": ["By Löwdin's projections, Cu's d orbitals hold 9.91 electrons, and dxy + dx²−y² − (dxz + dyz)/2 − dz² is −0.01, with z along the axis of Vzz. These counts move charge from anions to cations, so they compare only between sites with like neighbours, and to about 0.03 electron. A positive imbalance makes Vzz more positive, but uneven p orbitals, which aren't counted, often outweigh it."]}, "run_times": {"this_property": ["r²SCAN+rVV10 single point with electric field gradients (7 atoms, 180 k-points): 38 s on 4 vCPUs (Intel Xeon).", "r²SCAN+rVV10 single point (7 atoms, 180 k-points): 52 s on 4 vCPUs (Intel Xeon).", "Together these used 6.0 vCPU-minutes."]}}